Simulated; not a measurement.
{"formula": "Li2MnSnS4", "space_group": "Pc", "property": "orbital make-up of the electronic states", "method": {"name": "r²SCAN, with Löwdin's projections of the states", "program": "our DFT code", "known_error": "In our tests on 61 crystals, our DFT code and VASP agreed within 0.05 eV on a centre and 1 point on a share nine times in ten, but another choice of orbitals often changes a share by 10 to 60% of itself, and typically moves a centre by 0.1 eV, or by 0.3 for an early metal's d and 0.7 for a metal's p."}, "notes": ["Our DFT code projects the states on free atoms' orbitals, made orthogonal by Löwdin's method, and our own script averages over energy, so counts and shares are approximate.", "A shell's centre is the mean energy of the middle 80% of its filled states, over all its element's atoms, and its marks are the means around their 10% and 90% points. Its count includes its share of the bonds, so a formally empty shell has one too.", "Energies are from the valence-band top, and states are counted down to −12 eV, or −17 for Sn 5s, Sn 5p and S 3p. A shell may have gaps between its marks, so its centre is a mean and needn't be a level. Weight in a distant band can pull a mark far out, and the centre too.", "The shares of the highest filled and the lowest empty state are means over any states that are degenerate with them. Those within 0.3 eV can differ, since a flatter band nearby can outweigh that state.", "The rest of the states lies in shells that aren't named, such as most elements' outer s, or in no orbital, as between the atoms. Most metals' empty p shells aren't projected on, so their neighbours' counts and shares take in part of that weight.", "These states are calculated without spin–orbit coupling, which would split Sn 5p.", "The remaining notes are on the crystal's structure and ground state.", "r²SCAN can choose the wrong magnetic order, or give one to a crystal that really has none."], "caution": "The crystal's structure or ground state is in some doubt; see the notes after the results.", "structure": {"cell": {"a": 6.451, "b": 6.847, "c": 10.274, "beta": 128.74}, "sites": [["Li", "2a", 0, 0.1607, 0], ["Li", "2a", 0.2514, 0.332, 0.7531], ["Mn", "2a", 0.7458, 0.3294, 0.2491], ["Sn", "2a", 0.4971, 0.1702, 0.5012], ["S", "2a", 0.1221, 0.1771, 0.4997], ["S", "2a", 0.3752, 0.3303, 0.2537], ["S", "2a", 0.6216, 0.1611, 1.0027], ["S", "2a", 0.8648, 0.3363, 0.7467]], "relaxed_in": "r²SCAN", "starting_structure": "a calculated one from the Materials Project"}, "values": {"filled_shells": {"Mn 3d": {"electrons_per_atom": 5.3, "centre_eV": -2.11, "lower_mark_eV": -3.5, "upper_mark_eV": -0.3}, "Sn 5s": {"electrons_per_atom": 1.2, "centre_eV": -8.24, "lower_mark_eV": -13.1, "upper_mark_eV": -6.1}, "Sn 5p": {"electrons_per_atom": 2.0, "centre_eV": null, "lower_mark_eV": null, "upper_mark_eV": -2.2}, "S 3p": {"electrons_per_atom": 5.0, "centre_eV": -2.17, "lower_mark_eV": -4.2, "upper_mark_eV": -0.7}}, "shares_within_0.3_eV_of_the_valence_band_top_percent": {"S 3p": 64, "Mn 3d": 31, "Sn 5p": 1, "the rest": 4}, "shares_within_0.3_eV_of_the_conduction_band_bottom_percent": {"S 3p": 35, "Sn 5s": 26, "Mn 3d": 24, "Sn 5p": 2, "the rest": 14}, "shares_of_the_highest_filled_state_percent": {"S 3p": 68, "Mn 3d": 28, "Sn 5p": 1, "the rest": 3}, "shares_of_the_lowest_empty_state_percent": {"S 3p": 35, "Sn 5s": 24, "Mn 3d": 23, "Sn 5p": 3, "the rest": 14}}, "ground_state": {"method": "r²SCAN", "program": "our DFT code", "energy_above_hull_meV_per_atom": 0, "magnetic_order": "antiferromagnetic"}, "notes_on_the_results": {"notes": ["Part of Sn 5p lies far down, among the s bands, which pull its lower mark down to −12.1 eV, and can pull its centre too, which comes out at −5.62 eV, so neither is given as a value.", "The remaining notes are on the crystal's structure and ground state.", "Without a U, the gap in r²SCAN of a compound with moments on an open d shell can be several times too narrow."]}, "run_times": {"this_property": ["Our DFT code, r²SCAN single point with density of states (32 atoms, 3×3×3 k-mesh, 7×7×7 k-mesh for the density of states, spin-polarised): 3.3 min on 16 vCPUs (AMD EPYC)."]}}